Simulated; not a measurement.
{"formula": "Zr3TaSi2", "space_group": "Fmm2", "property": "electric field gradients and quadrupole couplings", "method": {"name": "r²SCAN", "program": "dft", "known_error": "In our tests on 74 crystals, 83 quadrupole couplings of various elements lay typically 10% from the measured ones, and within 25% four times in five, though small ones can be far off."}, "notes": ["The gradients are for atoms at rest. Vzz is the tensor's principal value of largest size. A coupling is the size of eQVzz/h, for the isotope's tabulated quadrupole moment Q (Stone, IAEA, INDC(NDS)-0833, 2021). A site's number counts its element's sites in the structure's order.", "Spin–orbit coupling is left out, which can move the gradients at and beside Ta. In our tests it moved some heavy elements' by next to nothing, and Bi's in Bi₂Se₃ by over half."], "caution": "Some of these results are doubtful; see the notes after them.", "values": {"sites": {"Zr1": {"Vzz_1e21_V_per_m2": 1.38, "asymmetry": 0.94, "isotope": "91Zr", "quadrupole_coupling_size_MHz": 5.87, "highest_NQR_line_MHz": 1.57}, "Zr2": {"Vzz_1e21_V_per_m2": 6.16, "asymmetry": 0.21, "isotope": "91Zr", "quadrupole_coupling_size_MHz": 26.2, "highest_NQR_line_MHz": 7.8}, "Ta": {"Vzz_1e21_V_per_m2": -4.71, "asymmetry": 0.58, "Vzz_axis": "along a", "isotope": "181Ta", "quadrupole_coupling_size_MHz": 361, "highest_NQR_line_MHz": 74.7}, "Si": {"Vzz_1e21_V_per_m2": 4.46, "asymmetry": 0.01}}}, "structure": {"cell": {"a": 5.24, "b": 9.051, "c": 9.288}, "sites": [["Zr", "4a", 0, 0, 0], ["Zr", "8c", 0, 0.1582, 0.3432], ["Ta", "4a", 0, 0, 0.6843], ["Si", "8b", 0.25, 0.25, 0.0957]], "relaxed_in": "r²SCAN", "starting_structure": "a calculated one from the Open Quantum Materials Database"}, "ground_state": {"method": "r²SCAN", "program": "dft", "energy_above_hull_meV_per_atom": 44, "magnetic_order": "none"}, "notes_on_the_results": {"notes": ["By Löwdin's projections, Ta's d orbitals hold 4.06 electrons, and dxy + dx²−y² − (dxz + dyz)/2 − dz² is 0.00, with z along the axis of Vzz. These counts move charge from anions to cations, so they compare only between sites with like neighbours, and to about 0.03 electron. A positive imbalance makes Vzz more positive, but uneven p orbitals, which aren't counted, often outweigh it.", "At Zr1, Zr2 and Si, a coarser mesh of k-points may change the gradient by up to a quarter, or by 0.04 × 10²¹ V/m² where it is small.", "Where the asymmetry is near 1, Vzz's sign and axis say little."]}, "run_times": {"this_property": ["r²SCAN single point with electric field gradients (6 atoms, 3,645 k-points): 18 s on 16 vCPUs (AMD EPYC).", "r²SCAN single point with electric field gradients (6 atoms, 12×12×12 k-mesh): 31 s on 4 vCPUs (AMD EPYC).", "r²SCAN single point (6 atoms, 864 k-points): 28 s on 4 vCPUs (AMD EPYC).", "Together these used 8.7 vCPU-minutes."]}}